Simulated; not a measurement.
{"formula": "Ag2TiV2S6", "space_group": "C2/m", "property": "electric field gradients and quadrupole couplings", "method": {"name": "r²SCAN", "program": "dft", "known_error": "In our tests on 74 crystals, none a known magnet or with a U, 83 quadrupole couplings lay typically 10% from the measured ones, but small ones can be far off, and in four salts with nearly degenerate d orbitals Fe's Mössbauer splittings were mostly 1.6 to 3 times too large."}, "notes": ["The gradients are for atoms at rest. Vzz is the tensor's principal value of largest size. A coupling is the size of eQVzz/h, for the isotope's tabulated quadrupole moment Q (Stone, IAEA, INDC(NDS)-0833, 2021). A site's number counts its element's sites in the structure's order.", "The gradients are those of the magnetic state, whose order, uneven filling of the orbitals or slight distortion can give a site a gradient or an asymmetry that the structure's symmetry forbids. Where it makes a site's atoms differ, the largest is given. An NQR line leaves out the hyperfine field of that order, which would split it.", "The remaining notes are on the crystal's structure and ground state.", "r²SCAN can choose the wrong magnetic order, or give one to a crystal that really has none."], "caution": "Some of these results are doubtful; see the notes after them.", "values": {"sites": {"Ag": {"Vzz_1e21_V_per_m2": -20.5, "asymmetry": 0.02}, "Ti": {"Vzz_1e21_V_per_m2": 1.99, "asymmetry": 0.73, "isotope": "49Ti", "quadrupole_coupling_size_MHz": 11.9, "highest_NQR_line_MHz": 2.41}, "V": {"Vzz_1e21_V_per_m2": -2.42, "asymmetry": 0.08, "Vzz_axis": "at 63° to its shortest bond (to S)", "isotope": "51V", "quadrupole_coupling_size_MHz": 3.04, "highest_NQR_line_MHz": 0.652}, "S1": {"Vzz_1e21_V_per_m2": -3.29, "asymmetry": 0.81, "isotope": "33S", "quadrupole_coupling_size_MHz": 5.52, "highest_NQR_line_MHz": 3.05}, "S2": {"Vzz_1e21_V_per_m2": 3.73, "asymmetry": 0.57, "isotope": "33S", "quadrupole_coupling_size_MHz": 6.25, "highest_NQR_line_MHz": 3.29}}}, "structure": {"cell": {"a": 5.962, "b": 10.366, "c": 7.659, "beta": 105.99}, "sites": [["Ag", "4g", 0, 0.1748, 0], ["Ti", "2c", 0, 0, 0.5], ["V", "4h", 0, 0.3536, 0.5], ["S", "4i", 0.403, 0, 0.6985], ["S", "8j", 0.0985, 0.1714, 0.3198]], "relaxed_in": "r²SCAN", "starting_structure": "a calculated one from the Alexandria database"}, "ground_state": {"method": "r²SCAN", "program": "dft", "energy_above_hull_meV_per_atom": 20, "magnetic_order": "antiferromagnetic", "kind_of_order_is_decided_in_this_method": false}, "notes_on_the_results": {"notes": ["By Löwdin's projections, V's d orbitals hold 3.70 electrons, and dxy + dx²−y² − (dxz + dyz)/2 − dz² is −0.13, with z along the axis of Vzz. These counts move charge from anions to cations, so they compare only between sites with like neighbours, and to about 0.03 electron. A positive imbalance makes Vzz more positive, but uneven p orbitals, which aren't counted, often outweigh it.", "Where the asymmetry is near 1, Vzz's sign and axis say little.", "The remaining notes are on the crystal's structure and ground state.", "The magnetic order is undecided, since the lowest states are too close to rank with confidence.", "Calculated moments can open a gap as narrow as this crystal's in one that is really a metal, as r²SCAN's do in TaSe₂, though a real gap may also be wider."]}, "run_times": {"this_property": ["r²SCAN single point with electric field gradients (22 atoms, 225 k-points, spin-polarised): 2.0 min on 16 vCPUs (AMD EPYC).", "r²SCAN single point (22 atoms, 225 k-points, spin-polarised): 1.8 min on 16 vCPUs (AMD EPYC).", "Together these used 61 vCPU-minutes."]}}